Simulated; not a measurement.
{"formula": "LaH2I", "space_group": "R-3m", "property": "band gap", "method": {"name": "HSE06, without phonons or spin–orbit coupling, but for the values that name the coupling", "program": "dft", "known_error": "In our tests on 150 semiconductors to which it gave 1 to 4 eV, HSE06 missed the measured gap by 0.3 eV on average, and was up to about 1 eV too narrow in ionic ones."}, "notes": ["HSE06's band edges were sought on its k-mesh, at points where the ground state's bands lie at or near their edges, and where its own levels pointed to a narrower gap. So a place that symmetry doesn't fix is usually taken from those bands, and is only rough.", "The change that spin–orbit coupling makes to the gap is from HSE06 made self-consistent with it.", "Coordinates of k are in the reciprocal axes of the conventional cell."], "structure": {"cell": {"a": 4.104, "c": 34.083}, "sites": [["La", "6c", 0, 0, 0.1163], ["H", "6c", 0, 0, 0.1876], ["H", "6c", 0, 0, 0.4552], ["I", "6c", 0, 0, 0.2827]], "relaxed_in": "r²SCAN+rVV10", "starting_structure": "a calculated one, made by putting other elements into a structure from the Materials Project or the Crystallography Open Database and relaxing it with the learned potential PET-OMat"}, "values": {"band_gap_eV": 3.02, "gap_type": "indirect", "valence_top_at": "Γ", "conduction_bottom_at": "near k = (0.31, 0.34, 1)", "least_direct_gap_eV": 3.42, "least_direct_gap_at": "near k = (0.03, 0.03, 0)", "band_gap_with_spin_orbit_eV": 3.0, "least_direct_gap_with_spin_orbit_eV": 3.38}, "ground_state": {"method": "r²SCAN+rVV10", "program": "dft", "energy_above_hull_meV_per_atom": 0, "band_gap_eV": 2.55, "band_gap_with_spin_orbit_eV": 2.54, "magnetic_order": "none"}, "run_times": {"this_property": ["HSE06 single point with band energies, 2 runs (8 atoms): 9 s (25 k-points, bands at 2 k-points) and 16 s (64 k-points, bands at 5 k-points) on 16 vCPUs (Intel Xeon).", "HSE06+SOC single point with band energies (8 atoms, 25 k-points, bands at 2 k-points): 49 s on 16 vCPUs (Intel Xeon).", "Together these used 20 vCPU-minutes."]}}